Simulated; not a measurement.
{"formula": "HgAl2Te4", "space_group": "I-4", "property": "surface energy and band edges", "of": {"face": "(1 1 0)", "terminations": ["Te, with Al at 0.13 Å beneath it as cut", "Te, with HgAl at 0.10 Å beneath it as cut"]}, "method": {"name": "r²SCAN+rVV10 on a slab", "program": "dft"}, "notes": ["The cut breaks 3.9 Al–Te (2.63 to 2.64 Å) and 1.9 Hg–Te (2.83 Å) bonds per nm², for the two new faces together.", "The slab's two sides differ, so its energy and stress are their means, and any pair of numbers is in the order of the terminations.", "The slab is bare and stoichiometric. A learned potential (PET-OMat) chose its cut.", "The values leave out spin–orbit coupling.", "The remaining notes are on the crystal's structure and ground state.", "The gap in r²SCAN+rVV10 is typically 20 to 30% too narrow, by our tests.", "With spin–orbit coupling a gap in r²SCAN+rVV10 is usually too narrow, so it needn't be nearer the real one than the gap without."], "caution": "Some of these results are doubtful; see the notes after them.", "structure": {"cell": {"a": 6.176, "c": 11.795}, "sites": [["Hg", "2a", 0, 0, 0], ["Al", "2b", 0, 0, 0.5], ["Al", "2c", 0, 0.5, 0.25], ["Te", "8g", 0.2243, 0.2465, 0.6386]], "relaxed_in": "r²SCAN+rVV10", "starting_structure": "a calculated one from the Materials Project", "slab": {"atoms": 42, "thickness_A": 26.2, "surface_cell": {"a": 7.34, "b": 7.34, "gamma": 107.0}}}, "values": {"mean_surface_energy_J_per_m2": null, "ionisation_energy_eV": null, "electron_affinity_eV": null}, "ground_state": {"method": "r²SCAN+rVV10", "program": "dft", "energy_above_hull_meV_per_atom": 0, "magnetic_order": "none"}, "notes_on_the_results": {"notes": ["As cut, the slab has an electric field inside, from a polar cut or from charge that passes between its sides, and it wasn't relaxed. Another termination of this face needn't have one. Such a field tilts a slab's levels, and makes its energy depend on its thickness. So its figures are unreliable, and none is given as a value."], "on_the_method": {"known_error": "None applies, since it gives no value."}}, "run_times": {"this_property": ["The learned potential PET-OMat, first guess at the structure, which DFT may not use (7 atoms): 13 s on 4 vCPUs (Intel Xeon).", "The learned potential PET-OMat, screening and relaxations of candidate slabs, 4 runs (at most 128 atoms): from 52 s (1 face) to 4.8 min (13 faces) on 16 vCPUs (AMD EPYC), summing to 8.6 min.", "r²SCAN+rVV10 single point, 11 runs: from 8 s (7 atoms, 60 k-points) to 8.5 min (14 atoms, 539 k-points) on 4 vCPUs, summing to 19 min.", "r²SCAN+rVV10 single point, 15 runs: from 11 s (14 atoms, 36 k-points) to 6.2 min (84 atoms, 32 k-points, cell with vacuum) on 16 vCPUs, summing to 26 min.", "r²SCAN+rVV10 single point (28 atoms, 72 k-points, cell with vacuum): 7 s on one H100 GPU.", "r²SCAN+rVV10 single point, 2 runs (7 atoms): 4 s (64 k-points) and 71 s (960 k-points) on 4 vCPUs.", "r²SCAN+rVV10 relaxation in a fixed cell, 7 runs (cell with vacuum): from 29 s (28 atoms, 6 k-points, 5 steps) to 6.5 min (84 atoms, 15 k-points, 8 steps) on 16 vCPUs (AMD EPYC), summing to 17 min.", "HSE06 single point with band energies (7 atoms, 4×4×4 k-mesh, bands at 2 k-points): 25 s on 16 vCPUs (AMD EPYC).", "r²SCAN+rVV10 single point with band energies, 2 runs (7 atoms, bands at 1 k-point): 3 s (32 k-points) and 7 s (4×4×4 k-mesh) on 4 vCPUs (AMD EPYC).", "r²SCAN+rVV10 single point with band energies, 2 runs (cell with vacuum): 69 s (42 atoms, 8 k-points, bands at 14 k-points) and 1.9 min (56 atoms, 16 k-points, bands at 20 k-points) on 16 vCPUs (AMD EPYC).", "HSE06 single point, 3 runs (cell with vacuum): from 47 s (28 atoms, 4 k-points) to 8.4 min (56 atoms, 6 k-points) on 16 vCPUs (AMD EPYC), summing to 11 min.", "Together these used 19 vCPU-hours and 7 s of an H100.", "These runs were for 6 cuts of its faces together."]}}